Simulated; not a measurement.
{"formula": "Ga2SnTe4", "space_group": "Cccm", "property": "orbital make-up of the electronic states", "method": {"name": "r²SCAN+rVV10, with Löwdin's projections of the states", "program": "our DFT code", "known_error": "In our tests on 61 crystals, our DFT code and VASP agreed within 0.05 eV on a centre and 1 point on a share nine times in ten, but another choice of orbitals often changes a share by 10 to 60% of itself, and typically moves a centre by 0.1 eV, or by 0.3 for an early metal's d and 0.7 for a metal's p."}, "notes": ["Our DFT code projects the states on free atoms' orbitals, made orthogonal by Löwdin's method, and our own script averages over energy, so counts and shares are approximate.", "A shell's centre is the mean energy of the middle 80% of its filled states, over all its element's atoms, and its marks are the means around their 10% and 90% points. Its count includes its share of the bonds, so a formally empty shell has one too.", "Energies are from the valence-band top, and states are counted down to −17 eV. A shell may have gaps between its marks, so its centre is a mean and needn't be a level. Weight in a distant band can pull a mark far out, and the centre too.", "The shares of the highest filled and the lowest empty state are means over any states that are degenerate with them. Those within 0.3 eV can differ, since a flatter band nearby can outweigh that state.", "The rest of the states lies in shells that aren't named, such as most elements' outer s, or in no orbital, as between the atoms.", "These states are calculated without spin–orbit coupling, which would split Sn 5p and Te 5p.", "The remaining notes are on the crystal's structure and ground state.", "Without spin–orbit coupling, a narrow gap in r²SCAN+rVV10 of a compound of Sb, Te, Hg or Tl can be too wide as well as too narrow.", "With spin–orbit coupling a gap in r²SCAN+rVV10 is usually too narrow, so it needn't be nearer the real one than the gap without."], "values": {"filled_shells": {"Ga 4s": {"electrons_per_atom": 1.2, "centre_eV": -6.59, "lower_mark_eV": -11.9, "upper_mark_eV": -3.3}, "Ga 4p": {"electrons_per_atom": 1.9, "centre_eV": null, "lower_mark_eV": null, "upper_mark_eV": -1.2}, "Sn 5s": {"electrons_per_atom": 1.9, "centre_eV": -5.89, "lower_mark_eV": -7.6, "upper_mark_eV": -1.1}, "Sn 5p": {"electrons_per_atom": 1.8, "centre_eV": null, "lower_mark_eV": null, "upper_mark_eV": -1.1}, "Te 5s": {"electrons_per_atom": 1.7, "centre_eV": -10.62, "lower_mark_eV": -12.0, "upper_mark_eV": -5.8}, "Te 5p": {"electrons_per_atom": 4.3, "centre_eV": -2.2, "lower_mark_eV": -5.5, "upper_mark_eV": -0.6}}, "shares_within_0.3_eV_of_the_valence_band_top_percent": {"Te 5p": 90, "Sn 5s": 4, "Ga 4p": 3, "Sn 5p": 1, "Te 5s": 1, "the rest": 1}, "shares_within_0.3_eV_of_the_conduction_band_bottom_percent": {"Te 5p": 35, "Ga 4s": 32, "Sn 5p": 19, "Ga 4p": 5, "Te 5s": 4, "Sn 5s": 1, "the rest": 4}, "shares_of_the_highest_filled_state_percent": {"Te 5p": 95, "Ga 4p": 2, "Sn 5p": 1, "Te 5s": 1, "the rest": 1}, "shares_of_the_lowest_empty_state_percent": {"Ga 4s": 36, "Te 5p": 28, "Sn 5p": 21, "Ga 4p": 7, "Te 5s": 6, "the rest": 3}}, "structure": {"cell": {"a": 6.729, "b": 11.336, "c": 11.363}, "sites": [["Ga", "8l", 0.0017, 0.26, 0], ["Sn", "4a", 0, 0, 0.25], ["Te", "8k", 0.25, 0.25, 0.1794], ["Te", "8l", 0.2345, 0.9284, 0]], "relaxed_in": "r²SCAN+rVV10", "starting_structure": "a calculated one from the Alexandria database"}, "ground_state": {"method": "r²SCAN+rVV10", "program": "our DFT code", "energy_above_hull_meV_per_atom": 43, "magnetic_order": "none"}, "notes_on_the_results": {"notes": ["Part of Ga 4p lies far down, among the s bands, which pull its lower mark down to −11.2 eV, and can pull its centre too, which comes out at −4.85 eV, so neither is given as a value.", "Part of Sn 5p lies far down, among the s bands, which pull its lower mark down to −9.0 eV, and can pull its centre too, which comes out at −3.00 eV, so neither is given as a value."]}, "run_times": {"this_property": ["Our DFT code, r²SCAN+rVV10 single point with density of states (14 atoms, 75 k-points, 500-point k-mesh for the density of states): 41 s on 16 vCPUs (AMD EPYC)."]}}